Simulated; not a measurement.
{"material": "amorphous Ga₀.₇Si₀.₃O₁.₆₅ on 4H-SiC", "family": "amorphous insulators on GaN and silicon carbide", "design": {"channel": "4H-SiC", "host": "Ga", "guest": "Si", "share": 0.3, "nitrogen": 0}, "what": "one periodic stack of amorphous Ga₀.₇Si₀.₃O₁.₆₅ and 4H-SiC(0001), with two interfaces", "formula": "Ga30C120H24O83Si133", "method": "Quenched from the melt with the learned potential PET-MAD, and partly relaxed in r²SCAN with the channel's inner planes held. The barriers use this stack's line-up, HSE06 edges for the channel, and dielectric-dependent PBE0 edges for the vibrating glass. The channel is two mirrored halves, whose backs are capped with hydrogen and face each other across a gap.", "check_against_measurements": {"summary": "Barriers for holes were compared with 18 photoemission values from three groups, mostly of simple oxides on GaN. A change of insulator within one group's values was 0.63 eV off, against 1.03 eV for predicting no change, but among the metal oxides alone it was hardly better than predicting no change. Barriers for electrons failed the same check (1.6 eV off, no better than no change), and oxynitrides, the interface's own dipole and the other properties are unchecked.", "properties": {"barrier for holes": {"bar": "missed, with an error in a change of 0.63 eV, where 0.5 was allowed and predicting no change gives 1.03", "least_change_taken_as_resolved": "0.65 eV"}}, "failed": {"barrier for electrons": "an error in a change of 1.63 eV, against a bar of 0.50 and 1.60 for predicting no change"}}, "known_limit": "Against 12 measured cases on GaN and SiC, ten of this method's conduction edges were within about 0.8 eV, as often high as low. MgO's was about 3 eV too low, and that of an oxide of Al and Ti 1.5 eV too high. So a change in the barrier for electrons between insulators was no better than predicting none.", "caveats": ["By our own rule, a cell is partly crystallised if its cations' strongest Bragg peak is over half a perfect crystal's. Glassy ones have 0.15 to 0.4 of it, and some lie between.", "The hybrid's gaps of these glasses can miss those of real films by about 2 eV either way. Silica's is 9.9 eV against a measured 8.9 (Afanas'ev and Stesmans, 2000), and MgO's barriers on GaN are 2.3 eV for holes and 0.1 for electrons, against a measured 1.2 and 2.8 (Supardan and colleagues, 2019)."], "quench_ps": 14.1, "partly_crystallised": false, "strongest_bragg_peak_of_the_cations": 0.22, "barriers_ev": {"electrons": 0.275, "holes": 2.621}, "r2scan_gap_at_one_k_point_ev": 2.689, "largest_force_left_ev_angstrom": 0.103, "structure_from_learned_potential": {"lattice_angstrom": [[9.228, 5.328, 0.0], [-9.228, 5.328, 0.0], [0.0, 0.0, 45.035]], "sites_fractional": [["Si", 0.0043, 0.5016, 0.6064], ["Si", 0.1658, 0.833, 0.6099], ["Si", 0.9955, 0.9969, 0.6087], ["Si", 0.1655, 0.3317, 0.6077], ["Si", 0.3334, 0.6639, 0.6082], ["Si", 0.3282, 0.1651, 0.6105], ["Si", 0.5041, 0.4966, 0.6097], ["Si", 0.6687, 0.8331, 0.6086], ["Si", 0.4979, 0.9941, 0.6078], ["Si", 0.6652, 0.3297, 0.6079], ["Si", 0.8355, 0.6651, 0.6085], ["Si", 0.8349, 0.1709, 0.61], ["C", 0.1693, 0.6696, 0.5941], ["C", 0.3322, 0.9998, 0.5958], ["C", 0.1632, 0.1636, 0.5948], ["C", 0.336, 0.4973, 0.5953], ["C", 0.5007, 0.83, 0.5943], ["C", 0.4975, 0.3293, 0.595], ["C", 0.6684, 0.6647, 0.5951], ["C", 0.8331, 0.0024, 0.595], ["C", 0.6656, 0.1633, 0.5949], ["C", 0.8338, 0.499, 0.5945], ["C", 0.9993, 0.8324, 0.5949], ["C", 0.0009, 0.3337, 0.5938], ["Si", 0.1674, 0.6678, 0.5525], ["Si", 0.3328, 0.0001, 0.5533], ["Si", 0.1659, 0.1659, 0.5528], ["Si", 0.3341, 0.4994, 0.553], ["Si", 0.5002, 0.8328, 0.5526], ["Si", 0.4989, 0.3323, 0.553], ["Si", 0.6669, 0.6661, 0.5529], ["Si", 0.8334, 0.0009, 0.553], ["Si", 0.6665, 0.1658, 0.5528], ["Si", 0.8333, 0.5002, 0.5525], ["Si", 0.9998, 0.8332, 0.5528], ["Si", 1.0, 0.3329, 0.5523], ["C", 0.1667, 0.5, 0.5387], ["C", 0.3333, 0.8333, 0.5387], ["C", 0.1667, 1.0, 0.5387], ["C", 0.3333, 0.3333, 0.5387], ["C", 0.5, 0.6667, 0.5387], ["C", 0.5, 0.1667, 0.5387], ["C", 0.6667, 0.5, 0.5387], ["C", 0.8333, 0.8333, 0.5387], ["C", 0.6667, 1.0, 0.5387], ["C", 0.8333, 0.3333, 0.5387], ["C", 0.0, 0.6667, 0.5387], ["C", 0.0, 0.1667, 0.5387], ["Si", 0.1667, 0.5, 0.4967], ["Si", 0.3333, 0.8333, 0.4967], ["Si", 0.1667, 1.0, 0.4967], ["Si", 0.3333, 0.3333, 0.4967], ["Si", 0.5, 0.6667, 0.4967], ["Si", 0.5, 0.1667, 0.4967], ["Si", 0.6667, 0.5, 0.4967], ["Si", 0.8333, 0.8333, 0.4967], ["Si", 0.6667, 1.0, 0.4967], ["Si", 0.8333, 0.3333, 0.4967], ["Si", 0.0, 0.6667, 0.4967], ["Si", 0.0, 0.1667, 0.4967], ["C", 0.1667, 0.6667, 0.4827], ["C", 0.3333, 0.0, 0.4827], ["C", 0.1667, 0.1667, 0.4827], ["C", 0.3333, 0.5, 0.4827], ["C", 0.5, 0.8333, 0.4827], ["C", 0.5, 0.3333, 0.4827], ["C", 0.6667, 0.6667, 0.4827], ["C", 0.8333, 0.0, 0.4827], ["C", 0.6667, 0.1667, 0.4827], ["C", 0.8333, 0.5, 0.4827], ["C", 0.0, 0.8333, 0.4827], ["C", 0.0, 0.3333, 0.4827], ["Si", 0.1667, 0.6667, 0.4408], ["Si", 0.3333, 0.0, 0.4408], ["Si", 0.1667, 0.1667, 0.4408], ["Si", 0.3333, 0.5, 0.4408], ["Si", 0.5, 0.8333, 0.4408], ["Si", 0.5, 0.3333, 0.4408], ["Si", 0.6667, 0.6667, 0.4408], ["Si", 0.8333, 0.0, 0.4408], ["Si", 0.6667, 0.1667, 0.4408], ["Si", 0.8333, 0.5, 0.4408], ["Si", 0.0, 0.8333, 0.4408], ["Si", 0.0, 0.3333, 0.4408], ["C", 1.0, 0.5, 0.4269], ["C", 0.1667, 0.8333, 0.4269], ["C", 0.0, 0.0, 0.4269], ["C", 0.1667, 0.3333, 0.4269], ["C", 0.3333, 0.6667, 0.4269], ["C", 0.3333, 0.1667, 0.4269], ["C", 0.5, 0.5, 0.4269], ["C", 0.6667, 0.8333, 0.4269], ["C", 0.5, 1.0, 0.4269], ["C", 0.6667, 0.3333, 0.4269], ["C", 0.8333, 0.6667, 0.4269], ["C", 0.8333, 0.1667, 0.4269], ["Si", 1.0, 0.5, 0.3849], ["Si", 0.1667, 0.8333, 0.3849], ["Si", 0.0, 0.0, 0.3849], ["Si", 0.1667, 0.3333, 0.3849], ["Si", 0.3333, 0.6667, 0.3849], ["Si", 0.3333, 0.1667, 0.3849], ["Si", 0.5, 0.5, 0.3849], ["Si", 0.6667, 0.8333, 0.3849], ["Si", 0.5, 1.0, 0.3849], ["Si", 0.6667, 0.3333, 0.3849], ["Si", 0.8333, 0.6667, 0.3849], ["Si", 0.8333, 0.1667, 0.3849], ["C", 0.1667, 0.6667, 0.3709], ["C", 0.3333, 0.0, 0.3709], ["C", 0.1667, 0.1667, 0.3709], ["C", 0.3333, 0.5, 0.3709], ["C", 0.5, 0.8333, 0.3709], ["C", 0.5, 0.3333, 0.3709], ["C", 0.6667, 0.6667, 0.3709], ["C", 0.8333, 0.0, 0.3709], ["C", 0.6667, 0.1667, 0.3709], ["C", 0.8333, 0.5, 0.3709], ["C", 0.0, 0.8333, 0.3709], ["C", 0.0, 0.3333, 0.3709], ["H", 0.1667, 0.6667, 0.3471], ["H", 0.3333, 0.0, 0.3471], ["H", 0.1667, 0.1667, 0.3471], ["H", 0.3333, 0.5, 0.3471], ["H", 0.5, 0.8333, 0.3471], ["H", 0.5, 0.3333, 0.3471], ["H", 0.6667, 0.6667, 0.3471], ["H", 0.8333, 0.0, 0.3471], ["H", 0.6667, 0.1667, 0.3471], ["H", 0.8333, 0.5, 0.3471], ["H", 0.0, 0.8333, 0.3471], ["H", 0.0, 0.3333, 0.3471], ["Si", 0.0047, 0.5052, 0.0005], ["Si", 0.1643, 0.8327, 0.9975], ["Si", 0.0019, 0.0053, 0.0006], ["Si", 0.1668, 0.3401, 0.0024], ["Si", 0.3363, 0.6778, 0.9993], ["Si", 0.3301, 0.1718, 0.9977], ["Si", 0.4974, 0.5077, 0.0008], ["Si", 0.6688, 0.8432, 0.9987], ["Si", 0.5029, 0.0086, 0.9986], ["Si", 0.6717, 0.3423, 0.9994], ["Si", 0.8303, 0.6683, 0.0004], ["Si", 0.8363, 0.1722, 0.002], ["C", 0.1687, 0.6716, 0.0141], ["C", 0.3324, 0.0042, 0.0115], ["C", 0.1681, 0.1719, 0.0146], ["C", 0.3332, 0.5083, 0.0146], ["C", 0.503, 0.8417, 0.0134], ["C", 0.5014, 0.3384, 0.0121], ["C", 0.6662, 0.6739, 0.0137], ["C", 0.8344, 0.0041, 0.0144], ["C", 0.668, 0.174, 0.0135], ["C", 0.8358, 0.5043, 0.014], ["C", 0.9994, 0.8355, 0.013], ["C", 0.0001, 0.3379, 0.0154], ["Si", 0.1673, 0.6678, 0.0557], ["Si", 0.3328, 0.0004, 0.0546], ["Si", 0.1672, 0.1672, 0.056], ["Si", 0.3334, 0.5019, 0.0562], ["Si", 0.5005, 0.8348, 0.0555], ["Si", 0.5002, 0.3337, 0.0552], ["Si", 0.6666, 0.6684, 0.0557], ["Si", 0.8332, 0.0001, 0.0561], ["Si", 0.6664, 0.168, 0.0558], ["Si", 0.8337, 0.5005, 0.056], ["Si", 0.0002, 0.8335, 0.0554], ["Si", 0.0, 0.3341, 0.0567], ["C", 0.1667, 0.5, 0.0698], ["C", 0.3333, 0.8333, 0.0698], ["C", 0.1667, 1.0, 0.0698], ["C", 0.3333, 0.3333, 0.0698], ["C", 0.5, 0.6667, 0.0698], ["C", 0.5, 0.1667, 0.0698], ["C", 0.6667, 0.5, 0.0698], ["C", 0.8333, 0.8333, 0.0698], ["C", 0.6667, 1.0, 0.0698], ["C", 0.8333, 0.3333, 0.0698], ["C", 0.0, 0.6667, 0.0698], ["C", 0.0, 0.1667, 0.0698], ["Si", 0.1667, 0.5, 0.1118], ["Si", 0.3333, 0.8333, 0.1118], ["Si", 0.1667, 1.0, 0.1118], ["Si", 0.3333, 0.3333, 0.1118], ["Si", 0.5, 0.6667, 0.1118], ["Si", 0.5, 0.1667, 0.1118], ["Si", 0.6667, 0.5, 0.1118], ["Si", 0.8333, 0.8333, 0.1118], ["Si", 0.6667, 1.0, 0.1118], ["Si", 0.8333, 0.3333, 0.1118], ["Si", 0.0, 0.6667, 0.1118], ["Si", 0.0, 0.1667, 0.1118], ["C", 0.1667, 0.6667, 0.1258], ["C", 0.3333, 0.0, 0.1258], ["C", 0.1667, 0.1667, 0.1258], ["C", 0.3333, 0.5, 0.1258], ["C", 0.5, 0.8333, 0.1258], ["C", 0.5, 0.3333, 0.1258], ["C", 0.6667, 0.6667, 0.1258], ["C", 0.8333, 0.0, 0.1258], ["C", 0.6667, 0.1667, 0.1258], ["C", 0.8333, 0.5, 0.1258], ["C", 0.0, 0.8333, 0.1258], ["C", 0.0, 0.3333, 0.1258], ["Si", 0.1667, 0.6667, 0.1677], ["Si", 0.3333, 0.0, 0.1677], ["Si", 0.1667, 0.1667, 0.1677], ["Si", 0.3333, 0.5, 0.1677], ["Si", 0.5, 0.8333, 0.1677], ["Si", 0.5, 0.3333, 0.1677], ["Si", 0.6667, 0.6667, 0.1677], ["Si", 0.8333, 0.0, 0.1677], ["Si", 0.6667, 0.1667, 0.1677], ["Si", 0.8333, 0.5, 0.1677], ["Si", 0.0, 0.8333, 0.1677], ["Si", 0.0, 0.3333, 0.1677], ["C", 1.0, 0.5, 0.1816], ["C", 0.1667, 0.8333, 0.1816], ["C", 0.0, 0.0, 0.1816], ["C", 0.1667, 0.3333, 0.1816], ["C", 0.3333, 0.6667, 0.1816], ["C", 0.3333, 0.1667, 0.1816], ["C", 0.5, 0.5, 0.1816], ["C", 0.6667, 0.8333, 0.1816], ["C", 0.5, 1.0, 0.1816], ["C", 0.6667, 0.3333, 0.1816], ["C", 0.8333, 0.6667, 0.1816], ["C", 0.8333, 0.1667, 0.1816], ["Si", 1.0, 0.5, 0.2236], ["Si", 0.1667, 0.8333, 0.2236], ["Si", 0.0, 0.0, 0.2236], ["Si", 0.1667, 0.3333, 0.2236], ["Si", 0.3333, 0.6667, 0.2236], ["Si", 0.3333, 0.1667, 0.2236], ["Si", 0.5, 0.5, 0.2236], ["Si", 0.6667, 0.8333, 0.2236], ["Si", 0.5, 1.0, 0.2236], ["Si", 0.6667, 0.3333, 0.2236], ["Si", 0.8333, 0.6667, 0.2236], ["Si", 0.8333, 0.1667, 0.2236], ["C", 0.1667, 0.6667, 0.2376], ["C", 0.3333, 0.0, 0.2376], ["C", 0.1667, 0.1667, 0.2376], ["C", 0.3333, 0.5, 0.2376], ["C", 0.5, 0.8333, 0.2376], ["C", 0.5, 0.3333, 0.2376], ["C", 0.6667, 0.6667, 0.2376], ["C", 0.8333, 0.0, 0.2376], ["C", 0.6667, 0.1667, 0.2376], ["C", 0.8333, 0.5, 0.2376], ["C", 0.0, 0.8333, 0.2376], ["C", 0.0, 0.3333, 0.2376], ["H", 0.1667, 0.6667, 0.2614], ["H", 0.3333, 0.0, 0.2614], ["H", 0.1667, 0.1667, 0.2614], ["H", 0.3333, 0.5, 0.2614], ["H", 0.5, 0.8333, 0.2614], ["H", 0.5, 0.3333, 0.2614], ["H", 0.6667, 0.6667, 0.2614], ["H", 0.8333, 0.0, 0.2614], ["H", 0.6667, 0.1667, 0.2614], ["H", 0.8333, 0.5, 0.2614], ["H", 0.0, 0.8333, 0.2614], ["H", 0.0, 0.3333, 0.2614], ["Ga", 0.9277, 0.5721, 0.6691], ["O", 0.0168, 0.0756, 0.8085], ["O", 0.8299, 0.8588, 0.9117], ["O", 0.6714, 0.6494, 0.6923], ["Si", 0.4552, 0.5083, 0.7629], ["O", 0.2974, 0.1944, 0.7887], ["O", 0.1971, 0.8129, 0.7487], ["O", 0.8415, 0.1785, 0.9653], ["O", 0.3433, 0.8199, 0.9107], ["O", 0.398, 0.6105, 0.8565], ["Si", 0.7467, 0.5131, 0.9402], ["Ga", 0.6898, 0.257, 0.6766], ["O", 0.9813, 0.0214, 0.8663], ["O", 0.1444, 0.5202, 0.9158], ["Ga", 0.3875, 0.9134, 0.7369], ["O", 0.8469, 0.2991, 0.9158], ["Ga", 0.0044, 0.3422, 0.6687], ["O", 0.154, 0.3239, 0.6445], ["Ga", 0.3376, 0.5903, 0.6788], ["O", 0.5345, 0.1916, 0.8859], ["O", 0.1529, 0.8244, 0.6459], ["O", 0.0397, 0.9545, 0.7606], ["O", 0.1019, 0.7456, 0.8959], ["Ga", 0.1268, 0.3815, 0.7283], ["O", 0.2472, 0.644, 0.7984], ["Ga", 0.0144, 0.3513, 0.9401], ["O", 0.7992, 0.9623, 0.7685], ["O", 0.5238, 0.402, 0.7594], ["O", 0.291, 0.4499, 0.7531], ["O", 0.6915, 0.3544, 0.9604], ["Ga", 0.9995, 0.0493, 0.7239], ["O", 0.3966, 0.0878, 0.7455], ["Ga", 0.7323, 0.3257, 0.8298], ["O", 0.6138, 0.0811, 0.6938], ["Si", 0.9366, 0.6327, 0.8843], ["Ga", 0.1154, 0.1924, 0.8494], ["O", 0.5022, 0.9035, 0.8626], ["O", 0.8248, 0.9116, 0.7051], ["O", 0.6112, 0.4927, 0.9206], ["Ga", 0.1651, 0.8837, 0.6842], ["O", 0.0233, 0.6772, 0.8121], ["O", 0.8692, 0.396, 0.689], ["O", 0.0506, 0.2074, 0.7499], ["Ga", 0.6904, 0.171, 0.9412], ["O", 0.8265, 0.784, 0.8016], ["O", 0.3301, 0.662, 0.6437], ["Ga", 0.1479, 0.2374, 0.7852], ["O", 0.91, 0.4961, 0.8632], ["O", 0.2765, 0.9139, 0.8039], ["O", 0.0485, 0.2182, 0.6947], ["Ga", 0.0374, 0.6459, 0.7384], ["O", 0.8757, 0.7263, 0.8683], ["Ga", 0.6317, 0.7876, 0.7176], ["O", 0.3451, 0.7041, 0.963], ["O", 0.475, 0.6545, 0.9155], ["Ga", 0.622, 0.08, 0.8791], ["O", 0.803, 0.64, 0.9648], ["Si", 0.8528, 0.8654, 0.8764], ["Si", 0.2654, 0.8334, 0.8796], ["Ga", 0.3063, 0.5375, 0.8186], ["O", 0.1527, 0.8125, 0.9619], ["O", 0.0195, 0.1817, 0.9226], ["O", 0.8464, 0.6692, 0.6465], ["O", 0.5358, 0.8834, 0.7448], ["Si", 0.4779, 0.5157, 0.9298], ["O", 0.4913, 0.9763, 0.644], ["Ga", 0.5407, 0.2736, 0.7349], ["O", 0.0079, 0.4546, 0.7464], ["O", 0.6957, 0.8195, 0.8609], ["O", 0.1686, 0.3439, 0.8182], ["O", 0.3127, 0.2375, 0.856], ["Ga", 0.1871, 0.214, 0.9417], ["O", 0.4488, 0.5027, 0.7999], ["Ga", 0.6108, 0.8436, 0.7781], ["O", 0.3048, 0.1633, 0.6465], ["Si", 0.5396, 0.7841, 0.8496], ["O", 0.7104, 0.2826, 0.7436], ["O", 0.6835, 0.4642, 0.8165], ["O", 0.4834, 0.5169, 0.9654], ["Si", 0.4929, 0.9342, 0.6779], ["O", 0.6802, 0.8337, 0.6443], ["O", 0.397, 0.4718, 0.6956], ["Ga", 0.2359, 0.0031, 0.7742], ["O", 0.1568, 0.5027, 0.6956], ["Ga", 0.8448, 0.6264, 0.801], ["O", 0.3182, 0.1832, 0.9617], ["O", 0.231, 0.7338, 0.8502], ["Ga", 0.8116, 0.8184, 0.6675], ["O", 0.52, 0.4922, 0.6459], ["O", 0.6751, 0.8651, 0.9619], ["O", 0.4986, 0.7876, 0.6894], ["Ga", 0.1787, 0.6885, 0.9375], ["O", 0.1611, 0.3458, 0.9662], ["O", 0.5755, 0.6732, 0.7528], ["Si", 0.194, 0.7457, 0.8149], ["O", 0.2914, 0.9885, 0.8686], ["O", 0.8624, 0.5617, 0.7613], ["Ga", 0.1464, 0.1578, 0.6664], ["Ga", 0.9336, 0.3461, 0.8782], ["O", 0.3262, 0.3829, 0.9157], ["O", 0.9876, 0.9893, 0.646], ["Ga", 0.8635, 0.9993, 0.9375], ["Si", 0.4071, 0.1573, 0.8613], ["O", 0.839, 0.3387, 0.7965], ["O", 0.1062, 0.3474, 0.8715], ["O", 0.5113, 0.2072, 0.8298], ["O", 0.0148, 0.5027, 0.9643], ["O", 0.8724, 0.56, 0.9166], ["Si", 0.5437, 0.4857, 0.6818], ["O", 0.0061, 0.0164, 0.9647], ["O", 0.7748, 0.2099, 0.8549], ["O", 0.3408, 0.8983, 0.6951], ["O", 0.6565, 0.0133, 0.9155], ["O", 0.1363, 0.0298, 0.6982], ["Ga", 0.2745, 0.5006, 0.8909], ["Ga", 0.4782, 0.3368, 0.8057], ["Si", 0.846, 0.3936, 0.7632], ["O", 0.0154, 0.7036, 0.6997], ["O", 0.5349, 0.7876, 0.8138], ["O", 0.8434, 0.196, 0.646], ["O", 0.5252, 0.0248, 0.9622], ["Si", 0.9186, 0.9402, 0.7868], ["Ga", 0.5062, 0.8325, 0.9347], ["O", 0.5685, 0.3538, 0.6958], ["O", 0.015, 0.5047, 0.6428], ["O", 0.6689, 0.3378, 0.6435]]}, "structure_after_r2scan": {"lattice_angstrom": [[9.228, 5.328, 0.0], [-9.228, 5.328, 0.0], [0.0, 0.0, 45.035]], "sites_fractional": [["Si", 0.0035, 0.4992, 0.6067], ["Si", 0.1652, 0.8308, 0.6093], ["Si", 0.9949, 0.9947, 0.6084], ["Si", 0.1643, 0.3293, 0.6078], ["Si", 0.3319, 0.6617, 0.6084], ["Si", 0.3273, 0.163, 0.6104], ["Si", 0.5027, 0.4938, 0.6097], ["Si", 0.667, 0.8303, 0.6084], ["Si", 0.4965, 0.9917, 0.6076], ["Si", 0.6667, 0.33, 0.6085], ["Si", 0.8346, 0.6636, 0.6081], ["Si", 0.8338, 0.1667, 0.6089], ["C", 0.1681, 0.6665, 0.5941], ["C", 0.3321, 0.9983, 0.5956], ["C", 0.1627, 0.1621, 0.5947], ["C", 0.3349, 0.4955, 0.5955], ["C", 0.4993, 0.8279, 0.5944], ["C", 0.4982, 0.3274, 0.5954], ["C", 0.667, 0.6626, 0.5951], ["C", 0.8319, 0.9994, 0.5947], ["C", 0.6647, 0.1621, 0.5952], ["C", 0.8338, 0.4977, 0.5946], ["C", 0.9987, 0.8307, 0.5946], ["C", 0.9997, 0.3313, 0.5939], ["Si", 0.1672, 0.6672, 0.5525], ["Si", 0.3329, 1.0, 0.5532], ["Si", 0.1658, 0.1656, 0.5528], ["Si", 0.3339, 0.4991, 0.5531], ["Si", 0.4999, 0.8322, 0.5526], ["Si", 0.4992, 0.3318, 0.5531], ["Si", 0.6666, 0.6658, 0.5529], ["Si", 0.8332, 0.0003, 0.5528], ["Si", 0.6662, 0.1657, 0.5529], ["Si", 0.8333, 0.5, 0.5525], ["Si", 0.9997, 0.8329, 0.5527], ["Si", 0.9999, 0.3327, 0.5523], ["C", 0.1667, 0.5, 0.5387], ["C", 0.3333, 0.8333, 0.5387], ["C", 0.1667, 1.0, 0.5387], ["C", 0.3333, 0.3333, 0.5387], ["C", 0.5, 0.6667, 0.5387], ["C", 0.5, 0.1667, 0.5387], ["C", 0.6667, 0.5, 0.5387], ["C", 0.8333, 0.8333, 0.5387], ["C", 0.6667, 1.0, 0.5387], ["C", 0.8333, 0.3333, 0.5387], ["C", 0.0, 0.6667, 0.5387], ["C", 0.0, 0.1667, 0.5387], ["Si", 0.1667, 0.5, 0.4967], ["Si", 0.3333, 0.8333, 0.4967], ["Si", 0.1667, 1.0, 0.4967], ["Si", 0.3333, 0.3333, 0.4967], ["Si", 0.5, 0.6667, 0.4967], ["Si", 0.5, 0.1667, 0.4967], ["Si", 0.6667, 0.5, 0.4967], ["Si", 0.8333, 0.8333, 0.4967], ["Si", 0.6667, 1.0, 0.4967], ["Si", 0.8333, 0.3333, 0.4967], ["Si", 0.0, 0.6667, 0.4967], ["Si", 0.0, 0.1667, 0.4967], ["C", 0.1667, 0.6667, 0.4827], ["C", 0.3333, 0.0, 0.4827], ["C", 0.1667, 0.1667, 0.4827], ["C", 0.3333, 0.5, 0.4827], ["C", 0.5, 0.8333, 0.4827], ["C", 0.5, 0.3333, 0.4827], ["C", 0.6667, 0.6667, 0.4827], ["C", 0.8333, 0.0, 0.4827], ["C", 0.6667, 0.1667, 0.4827], ["C", 0.8333, 0.5, 0.4827], ["C", 0.0, 0.8333, 0.4827], ["C", 0.0, 0.3333, 0.4827], ["Si", 0.1667, 0.6667, 0.4408], ["Si", 0.3333, 0.0, 0.4408], ["Si", 0.1667, 0.1667, 0.4408], ["Si", 0.3333, 0.5, 0.4408], ["Si", 0.5, 0.8333, 0.4408], ["Si", 0.5, 0.3333, 0.4408], ["Si", 0.6667, 0.6667, 0.4408], ["Si", 0.8333, 0.0, 0.4408], ["Si", 0.6667, 0.1667, 0.4408], ["Si", 0.8333, 0.5, 0.4408], ["Si", 0.0, 0.8333, 0.4408], ["Si", 0.0, 0.3333, 0.4408], ["C", 1.0, 0.5, 0.4269], ["C", 0.1667, 0.8333, 0.4269], ["C", 0.0, 0.0, 0.4269], ["C", 0.1667, 0.3333, 0.4269], ["C", 0.3333, 0.6667, 0.4269], ["C", 0.3333, 0.1667, 0.4269], ["C", 0.5, 0.5, 0.4269], ["C", 0.6667, 0.8333, 0.4269], ["C", 0.5, 1.0, 0.4269], ["C", 0.6667, 0.3333, 0.4269], ["C", 0.8333, 0.6667, 0.4269], ["C", 0.8333, 0.1667, 0.4269], ["Si", 1.0, 0.5, 0.3849], ["Si", 0.1667, 0.8333, 0.3849], ["Si", 0.0, 0.0, 0.3849], ["Si", 0.1667, 0.3333, 0.3849], ["Si", 0.3333, 0.6667, 0.3849], ["Si", 0.3333, 0.1667, 0.3849], ["Si", 0.5, 0.5, 0.3849], ["Si", 0.6667, 0.8333, 0.3849], ["Si", 0.5, 1.0, 0.3849], ["Si", 0.6667, 0.3333, 0.3849], ["Si", 0.8333, 0.6667, 0.3849], ["Si", 0.8333, 0.1667, 0.3849], ["C", 0.1667, 0.6667, 0.3709], ["C", 0.3333, 0.0, 0.3709], ["C", 0.1667, 0.1667, 0.3709], ["C", 0.3333, 0.5, 0.3709], ["C", 0.5, 0.8333, 0.3709], ["C", 0.5, 0.3333, 0.3709], ["C", 0.6667, 0.6667, 0.3709], ["C", 0.8333, 0.0, 0.3709], ["C", 0.6667, 0.1667, 0.3709], ["C", 0.8333, 0.5, 0.3709], ["C", 0.0, 0.8333, 0.3709], ["C", 0.0, 0.3333, 0.3709], ["H", 0.1667, 0.6667, 0.3471], ["H", 0.3333, 0.0, 0.3471], ["H", 0.1667, 0.1667, 0.3471], ["H", 0.3333, 0.5, 0.3471], ["H", 0.5, 0.8333, 0.3471], ["H", 0.5, 0.3333, 0.3471], ["H", 0.6667, 0.6667, 0.3471], ["H", 0.8333, 0.0, 0.3471], ["H", 0.6667, 0.1667, 0.3471], ["H", 0.8333, 0.5, 0.3471], ["H", 0.0, 0.8333, 0.3471], ["H", 0.0, 0.3333, 0.3471], ["Si", 0.0042, 0.5028, 0.0007], ["Si", 0.1641, 0.8303, 0.9976], ["Si", 0.0006, 0.0024, 0.0005], ["Si", 0.1658, 0.3369, 0.0024], ["Si", 0.3359, 0.6745, 0.9998], ["Si", 0.3295, 0.1689, 0.9979], ["Si", 0.4971, 0.5044, 0.0011], ["Si", 0.6681, 0.8394, 0.9992], ["Si", 0.5022, 0.0057, 0.9986], ["Si", 0.6708, 0.3391, 0.9997], ["Si", 0.8293, 0.6651, 0.0004], ["Si", 0.8355, 0.1695, 0.002], ["C", 0.1683, 0.6693, 0.0142], ["C", 0.3322, 0.0018, 0.0115], ["C", 0.167, 0.1691, 0.0145], ["C", 0.3326, 0.5051, 0.0146], ["C", 0.5025, 0.8392, 0.0135], ["C", 0.501, 0.3359, 0.0123], ["C", 0.6657, 0.6708, 0.0138], ["C", 0.8338, 0.0018, 0.0143], ["C", 0.6674, 0.1713, 0.0135], ["C", 0.8355, 0.5021, 0.014], ["C", 0.9987, 0.8332, 0.0127], ["C", 0.9994, 0.3355, 0.0154], ["Si", 0.1671, 0.6673, 0.0558], ["Si", 0.3328, 0.9999, 0.0547], ["Si", 0.1669, 0.1667, 0.056], ["Si", 0.3331, 0.5014, 0.0562], ["Si", 0.5004, 0.8343, 0.0555], ["Si", 0.5001, 0.3332, 0.0553], ["Si", 0.6665, 0.668, 0.0558], ["Si", 0.8332, 0.9998, 0.056], ["Si", 0.6663, 0.1675, 0.0558], ["Si", 0.8337, 0.5001, 0.0559], ["Si", 0.9999, 0.833, 0.0553], ["Si", 0.9998, 0.3338, 0.0566], ["C", 0.1667, 0.5, 0.0698], ["C", 0.3333, 0.8333, 0.0698], ["C", 0.1667, 1.0, 0.0698], ["C", 0.3333, 0.3333, 0.0698], ["C", 0.5, 0.6667, 0.0698], ["C", 0.5, 0.1667, 0.0698], ["C", 0.6667, 0.5, 0.0698], ["C", 0.8333, 0.8333, 0.0698], ["C", 0.6667, 1.0, 0.0698], ["C", 0.8333, 0.3333, 0.0698], ["C", 0.0, 0.6667, 0.0698], ["C", 0.0, 0.1667, 0.0698], ["Si", 0.1667, 0.5, 0.1118], ["Si", 0.3333, 0.8333, 0.1118], ["Si", 0.1667, 1.0, 0.1118], ["Si", 0.3333, 0.3333, 0.1118], ["Si", 0.5, 0.6667, 0.1118], ["Si", 0.5, 0.1667, 0.1118], ["Si", 0.6667, 0.5, 0.1118], ["Si", 0.8333, 0.8333, 0.1118], ["Si", 0.6667, 1.0, 0.1118], ["Si", 0.8333, 0.3333, 0.1118], ["Si", 0.0, 0.6667, 0.1118], ["Si", 0.0, 0.1667, 0.1118], ["C", 0.1667, 0.6667, 0.1258], ["C", 0.3333, 0.0, 0.1258], ["C", 0.1667, 0.1667, 0.1258], ["C", 0.3333, 0.5, 0.1258], ["C", 0.5, 0.8333, 0.1258], ["C", 0.5, 0.3333, 0.1258], ["C", 0.6667, 0.6667, 0.1258], ["C", 0.8333, 0.0, 0.1258], ["C", 0.6667, 0.1667, 0.1258], ["C", 0.8333, 0.5, 0.1258], ["C", 0.0, 0.8333, 0.1258], ["C", 0.0, 0.3333, 0.1258], ["Si", 0.1667, 0.6667, 0.1677], ["Si", 0.3333, 0.0, 0.1677], ["Si", 0.1667, 0.1667, 0.1677], ["Si", 0.3333, 0.5, 0.1677], ["Si", 0.5, 0.8333, 0.1677], ["Si", 0.5, 0.3333, 0.1677], ["Si", 0.6667, 0.6667, 0.1677], ["Si", 0.8333, 0.0, 0.1677], ["Si", 0.6667, 0.1667, 0.1677], ["Si", 0.8333, 0.5, 0.1677], ["Si", 0.0, 0.8333, 0.1677], ["Si", 0.0, 0.3333, 0.1677], ["C", 1.0, 0.5, 0.1816], ["C", 0.1667, 0.8333, 0.1816], ["C", 0.0, 0.0, 0.1816], ["C", 0.1667, 0.3333, 0.1816], ["C", 0.3333, 0.6667, 0.1816], ["C", 0.3333, 0.1667, 0.1816], ["C", 0.5, 0.5, 0.1816], ["C", 0.6667, 0.8333, 0.1816], ["C", 0.5, 1.0, 0.1816], ["C", 0.6667, 0.3333, 0.1816], ["C", 0.8333, 0.6667, 0.1816], ["C", 0.8333, 0.1667, 0.1816], ["Si", 1.0, 0.5, 0.2236], ["Si", 0.1667, 0.8333, 0.2236], ["Si", 0.0, 0.0, 0.2236], ["Si", 0.1667, 0.3333, 0.2236], ["Si", 0.3333, 0.6667, 0.2236], ["Si", 0.3333, 0.1667, 0.2236], ["Si", 0.5, 0.5, 0.2236], ["Si", 0.6667, 0.8333, 0.2236], ["Si", 0.5, 1.0, 0.2236], ["Si", 0.6667, 0.3333, 0.2236], ["Si", 0.8333, 0.6667, 0.2236], ["Si", 0.8333, 0.1667, 0.2236], ["C", 0.1667, 0.6667, 0.2376], ["C", 0.3333, 0.0, 0.2376], ["C", 0.1667, 0.1667, 0.2376], ["C", 0.3333, 0.5, 0.2376], ["C", 0.5, 0.8333, 0.2376], ["C", 0.5, 0.3333, 0.2376], ["C", 0.6667, 0.6667, 0.2376], ["C", 0.8333, 0.0, 0.2376], ["C", 0.6667, 0.1667, 0.2376], ["C", 0.8333, 0.5, 0.2376], ["C", 0.0, 0.8333, 0.2376], ["C", 0.0, 0.3333, 0.2376], ["H", 0.1667, 0.6667, 0.2614], ["H", 0.3333, 0.0, 0.2614], ["H", 0.1667, 0.1667, 0.2614], ["H", 0.3333, 0.5, 0.2614], ["H", 0.5, 0.8333, 0.2614], ["H", 0.5, 0.3333, 0.2614], ["H", 0.6667, 0.6667, 0.2614], ["H", 0.8333, 0.0, 0.2614], ["H", 0.6667, 0.1667, 0.2614], ["H", 0.8333, 0.5, 0.2614], ["H", 0.0, 0.8333, 0.2614], ["H", 0.0, 0.3333, 0.2614], ["Ga", 0.8934, 0.5383, 0.6679], ["O", 0.0056, 0.0136, 0.8076], ["O", 0.8258, 0.8487, 0.9116], ["O", 0.6588, 0.6332, 0.6918], ["Si", 0.4527, 0.4805, 0.7628], ["O", 0.2963, 0.1557, 0.7908], ["O", 0.1999, 0.748, 0.7464], ["O", 0.8403, 0.175, 0.9652], ["O", 0.3471, 0.8098, 0.9108], ["O", 0.4027, 0.5915, 0.8564], ["Si", 0.7453, 0.5064, 0.9406], ["Ga", 0.7102, 0.2182, 0.6701], ["O", 0.9813, 0.0129, 0.867], ["O", 0.1453, 0.5132, 0.9166], ["Ga", 0.3843, 0.8763, 0.7363], ["O", 0.8457, 0.2904, 0.9156], ["Ga", 0.0157, 0.3443, 0.6697], ["O", 0.1499, 0.3183, 0.6445], ["Ga", 0.3323, 0.5858, 0.6792], ["O", 0.5366, 0.1667, 0.8877], ["O", 0.1555, 0.8252, 0.6449], ["O", 0.0421, 0.9065, 0.759], ["O", 0.1037, 0.7356, 0.8975], ["Ga", 0.1351, 0.3455, 0.7277], ["O", 0.2278, 0.5933, 0.8019], ["Ga", 0.0117, 0.3441, 0.9406], ["O", 0.8051, 0.9244, 0.7652], ["O", 0.5115, 0.3652, 0.759], ["O", 0.295, 0.4378, 0.7521], ["O", 0.6912, 0.3493, 0.9607], ["Ga", 0.9997, 0.0083, 0.7253], ["O", 0.3893, 0.0509, 0.7447], ["Ga", 0.7237, 0.2812, 0.8263], ["O", 0.6122, 0.0623, 0.6936], ["Si", 0.9397, 0.6227, 0.8851], ["Ga", 0.1291, 0.187, 0.8562], ["O", 0.5101, 0.8864, 0.8618], ["O", 0.825, 0.8932, 0.7047], ["O", 0.609, 0.4825, 0.9208], ["Ga", 0.1547, 0.8538, 0.6841], ["O", 0.0247, 0.6647, 0.8133], ["O", 0.8639, 0.3719, 0.6891], ["O", 0.0754, 0.1712, 0.7497], ["Ga", 0.6882, 0.1639, 0.9409], ["O", 0.8087, 0.7287, 0.7962], ["O", 0.3258, 0.6598, 0.6441], ["Ga", 0.1352, 0.1809, 0.7885], ["O", 0.9217, 0.4911, 0.8643], ["O", 0.2866, 0.8749, 0.8012], ["O", 0.0532, 0.2116, 0.6946], ["Ga", 0.0495, 0.5871, 0.7312], ["O", 0.8829, 0.7192, 0.869], ["Ga", 0.6306, 0.7685, 0.7176], ["O", 0.3449, 0.6988, 0.9633], ["O", 0.4728, 0.6438, 0.9157], ["Ga", 0.6274, 0.0595, 0.8794], ["O", 0.8007, 0.6346, 0.9647], ["Si", 0.8543, 0.8538, 0.8765], ["Si", 0.2636, 0.8169, 0.8803], ["Ga", 0.3014, 0.4966, 0.8202], ["O", 0.1533, 0.8081, 0.962], ["O", 0.0167, 0.1737, 0.9221], ["O", 0.8422, 0.6637, 0.6462], ["O", 0.5425, 0.8593, 0.7445], ["Si", 0.4757, 0.5046, 0.9303], ["O", 0.4952, 0.9768, 0.644], ["Ga", 0.5316, 0.2422, 0.7319], ["O", 0.9972, 0.3917, 0.7442], ["O", 0.7009, 0.8026, 0.859], ["O", 0.1664, 0.2987, 0.8202], ["O", 0.3195, 0.2234, 0.8616], ["Ga", 0.1811, 0.203, 0.9425], ["O", 0.4445, 0.4694, 0.8], ["Ga", 0.6167, 0.8119, 0.7773], ["O", 0.3042, 0.1621, 0.6463], ["Si", 0.5424, 0.7644, 0.8483], ["O", 0.6958, 0.2469, 0.7434], ["O", 0.6876, 0.4252, 0.8123], ["O", 0.4835, 0.512, 0.9656], ["Si", 0.4886, 0.9186, 0.6773], ["O", 0.677, 0.8306, 0.6443], ["O", 0.379, 0.4546, 0.6936], ["Ga", 0.2397, 0.9716, 0.7746], ["O", 0.1552, 0.4996, 0.6985], ["Ga", 0.8511, 0.586, 0.7967], ["O", 0.3163, 0.177, 0.9619], ["O", 0.2321, 0.7151, 0.8515], ["Ga", 0.8051, 0.8066, 0.6667], ["O", 0.5182, 0.4841, 0.6456], ["O", 0.6736, 0.8575, 0.9622], ["O", 0.4961, 0.774, 0.6894], ["Ga", 0.1777, 0.6801, 0.9387], ["O", 0.1574, 0.3379, 0.9661], ["O", 0.5758, 0.6437, 0.7525], ["Si", 0.1921, 0.713, 0.8156], ["O", 0.2915, 0.9705, 0.8683], ["O", 0.8782, 0.5223, 0.7591], ["Ga", 0.1433, 0.1436, 0.6664], ["Ga", 0.9362, 0.3385, 0.8785], ["O", 0.3233, 0.3734, 0.9166], ["O", 0.9836, 0.9853, 0.6456], ["Ga", 0.8584, 0.9913, 0.937], ["Si", 0.411, 0.1396, 0.8633], ["O", 0.8347, 0.2907, 0.7944], ["O", 0.1141, 0.3464, 0.8721], ["O", 0.5078, 0.1828, 0.8312], ["O", 0.016, 0.4993, 0.9644], ["O", 0.8701, 0.5506, 0.917], ["Si", 0.5288, 0.4683, 0.6817], ["O", 0.0035, 0.0125, 0.9643], ["O", 0.7792, 0.1947, 0.8555], ["O", 0.3365, 0.8796, 0.6943], ["O", 0.6626, 0.0024, 0.9164], ["O", 0.1295, 0.0047, 0.697], ["Ga", 0.28, 0.4997, 0.8923], ["Ga", 0.4817, 0.3075, 0.8031], ["Si", 0.8417, 0.3492, 0.761], ["O", 0.0058, 0.671, 0.6977], ["O", 0.5337, 0.765, 0.8126], ["O", 0.8412, 0.1862, 0.6458], ["O", 0.5247, 0.0199, 0.962], ["Si", 0.9147, 0.8883, 0.7842], ["Ga", 0.5065, 0.8229, 0.9356], ["O", 0.5486, 0.3392, 0.6964], ["O", 0.0096, 0.4973, 0.6432], ["O", 0.6851, 0.3403, 0.6449]]}, "definitions": "The barrier for holes is the channel's valence edge less the insulator's, and that for electrons is the insulator's conduction edge less the channel's. By our own rule, the glass's valence edge passes over one filled level for every 20 anions, which in oxides usually puts it 0.2 to 0.7 eV under the highest, and with nitrogen can put it further. Its conduction edge passes over up to as many empty levels that are spread over fewer than ten atoms.", "run_times": ["r²SCAN and HSE06 on the channel's crystal (8 atoms): 8 s on 16 vCPUs (Intel Xeon).", "melt, quench and vibrations of the glass with PET-MAD, 6 runs (122 atoms): 1,129 to 1,487 s each on 4 vCPUs (Intel Xeon).", "r²SCAN relaxation of the glass in the DFT code, 6 runs (122 atoms): 143 to 1,063 s each on 16 vCPUs (AMD EPYC, Intel Xeon).", "levels of the glass in the DFT code, once with HSE06 and twice with dielectric-dependent PBE0, 6 runs (122 atoms): 358 to 1,308 s each on 16 vCPUs (AMD EPYC, Intel Xeon).", "melt and quench of the insulator on the channel with PET-MAD, 10 runs (294 atoms): 701 to 1,653 s each on 16 vCPUs (AMD EPYC, Intel Xeon).", "r²SCAN relaxation of the stack in the DFT code, 10 runs (390 atoms): 196 to 499 s each on 16 vCPUs (AMD EPYC, Intel Xeon)."]}